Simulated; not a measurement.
{"formula": "Fe3Al8", "space_group": "C2/c", "property": "surface energy and work function", "of": {"face": "(1 1 0)", "termination": "Al, with FeAl at 0.27 Å beneath it as cut"}, "method": {"name": "r²SCAN on a slab", "program": "dft", "known_error": "In our r²SCAN tests on four faces of Fe and Ni, work functions were 0.25 to 1.0 eV too low, and Fe's mean surface energy matched measurement; other magnets' are untested."}, "notes": ["The slab was started in the crystal's magnetic order, and no other was tried at the face.", "The surface stress is rough: in our test on one face of a metal, it went from 0.8 to 1.9 N/m with the mesh and the thickness.", "The moments are sizes, for each element's outermost atoms, however deep those lie. Each is within a sphere whose radius is about 0.4 of its atom's shortest bond, so a change in that bond at the face changes the value by that alone.", "The cut breaks 29.6 Fe–Al (2.47 to 2.97 Å), 27.7 Al–Al (2.63 to 2.99 Å) and 1.8 Fe–Fe (2.92 Å) bonds per nm², for the two new faces together.", "The slab is bare and stoichiometric. A learned potential (PET-OMat) chose its cut and starting positions, from which r²SCAN relaxed it. A reconstruction may have been missed, and no other thickness was tried.", "The remaining notes are on the crystal's structure and ground state.", "r²SCAN puts the magnetic metals Cr, Fe and Co too low in energy beside many of their compounds, so one that has been made can seem unstable, most of all where that element is among its competing phases.", "r²SCAN can give a metal moments that are too large, or that the real one lacks, and can choose the wrong order."], "structure": {"cell": {"a": 11.227, "b": 6.391, "c": 8.587, "beta": 104.7}, "sites": [["Fe", "4e", 0, 0.0783, 0.25], ["Fe", "8f", 0.1758, 0.4278, 0.4248], ["Al", "8f", 0.0602, 0.4268, 0.1384], ["Al", "8f", 0.0968, 0.1292, 0.5473], ["Al", "8f", 0.1292, 0.2146, 0.894], ["Al", "8f", 0.2234, 0.1148, 0.2805]], "relaxed_in": "r²SCAN", "starting_structure": "a calculated one from the Open Quantum Materials Database", "slab": {"atoms": 88, "thickness_A": 11.0, "surface_cell": {"a": 8.59, "b": 12.92, "gamma": 77.3}}}, "values": {"surface_energy_J_per_m2": 1.81, "work_function_eV": 4.13, "tensile_surface_stress_averaged_over_directions_N_per_m": 0.9, "outer_atoms_move_out_from_slab_middle_A": {"Al": 0.14}, "moment_within_spheres_of_topmost_atoms_μB": {"Fe": 2.55}, "their_moment_within_spheres_in_the_crystal_μB": {"Fe": 1.18}}, "ground_state": {"method": "r²SCAN", "program": "dft", "energy_above_hull_meV_per_atom": 10, "magnetic_order": "antiferromagnetic"}, "notes_on_the_results": {"notes": ["The remaining notes are on the crystal's structure and ground state.", "Against the structure on which the magnetic orders were first compared, the lowest one's relaxation shifts atoms by up to 0.05 Å."]}, "run_times": {"this_property": ["The learned potential PET-OMat, first guess at the structure, which DFT may not use (44 atoms): 9 s on 4 vCPUs (AMD EPYC).", "The learned potential PET-OMat, screening and relaxations of candidate slabs, 4 runs: from 95 s (at most 96 atoms, 1 face) to 5.1 min (at most 200 atoms, 6 faces) on 16 vCPUs, summing to 12 min.", "r²SCAN relaxation in a fixed cell (88 atoms, 18 k-points, spin-polarised, cell with vacuum, 5 steps): 3.9 min on 16 vCPUs (AMD EPYC).", "r²SCAN single point (88 atoms, 45 k-points, spin-polarised, cell with vacuum): 10 s on one H100 GPU.", "r²SCAN single point (44 atoms, 405 k-points, spin-polarised): 2.1 min on 16 vCPUs (AMD EPYC).", "r²SCAN relaxation in a fixed cell, 2 runs (88 atoms, spin-polarised, cell with vacuum): 5.0 min (15 k-points, 7 steps) and 6.4 min (24 k-points, 5 steps) on 16 vCPUs (Intel Xeon).", "r²SCAN single point, 4 runs (spin-polarised): from 2.4 min (44 atoms, 360 k-points) to 7.2 min (88 atoms, 45 k-points, cell with vacuum) on 16 vCPUs (Intel Xeon), summing to 23 min.", "Together these used 14 vCPU-hours and 10 s of an H100.", "These runs were for 3 cuts of its faces together."]}}